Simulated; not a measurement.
{"formula": "ScFe4Ge6", "space_group": "Fmm2", "property": "magnetic moments under pressure", "method": {"name": "r²SCAN, from cells of slightly less and more volume with the shape and atoms relaxed, at 0 K", "program": "dft", "known_error": "In our tests of r²SCAN on three strongly magnetic metals, the net moment's fall with pressure was within 12% of the measured one in two of them, but three times too small in YFe₂, and in 29 crystals whose d ln m/d ln V was 1 or more, another meta-GGA found no magnetic order in half, and typically differed by a factor of two in the rest."}, "notes": ["The remaining notes are on the crystal's structure and ground state.", "r²SCAN puts the magnetic metals Cr, Fe and Co too low in energy beside many of their compounds, so one that has been made can seem unstable, most of all where that element is among its competing phases.", "r²SCAN can give a metal moments that are too large, or that the real one lacks, and can choose the wrong order."], "caution": "Some of these results are doubtful; see the notes after them.", "values": {"log_moment_slope_with_log_volume": 5.4, "hydrostatic_bulk_modulus_GPa": 119}, "structure": {"cell": {"a": 8.651, "b": 8.685, "c": 8.725}, "sites": [["Sc", "4a", 0, 0, 0], ["Fe", "8c", 0, 0.1653, 0.3967], ["Fe", "8d", 0.1662, 0, 0.5632], ["Ge", "8b", 0.25, 0.25, 0.4809], ["Ge", "8c", 0, 0.1753, 0.6907], ["Ge", "8d", 0.1864, 0, 0.2787]], "relaxed_in": "r²SCAN", "starting_structure": "a calculated one from the Alexandria database"}, "ground_state": {"method": "r²SCAN", "program": "dft", "energy_above_hull_meV_per_atom": 141, "magnetic_order": "antiferromagnetic"}, "notes_on_the_results": {"notes": ["With 2% less and more volume (steps of 0.02 in ln V), and the shape and atoms relaxed, in the same magnetic order, the pressure changes by +2.55 and −2.22 GPa, which is a bulk modulus of 119 GPa. Each 1% of volume changes a by 0.32%, b by 0.37% and c by 0.31%.", "The integral of the spin density's size, which is 0.54 μB per atom, changes by −10.64% when squeezed and by +10.94% when stretched, so d ln m/d ln V is 5.40.", "Its elastic constants didn't settle whether the structure is mechanically stable, and these results are for it with its symmetry kept.", "The remaining notes are on the crystal's structure and ground state.", "The crystal's relaxation began in space group I-42m with 11 atoms in the primitive cell, and didn't keep that symmetry."]}, "run_times": {"this_property": ["r²SCAN relaxation in a fixed cell, 6 runs (22 atoms, 256 k-points, spin-polarised): from 1.7 min (2 steps) to 3.9 min (3 steps) on 16 vCPUs, summing to 18 min."]}}